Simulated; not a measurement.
{"formula": "RbSb2(PO4)(SO4)2", "space_group": "P-1", "property": "Bader charges", "method": {"name": "r²SCAN, with Bader's analysis of the density", "program": "our DFT code", "known_error": "In our tests on over 100 crystals, our DFT code's and VASP's mean charges of an element differed by 0.01 e in the median, and by about 0.3 e at most, in perchlorates, where our DFT code's match a calculation with all the electrons."}, "notes": ["Sites are numbered by element in the order of the structure's list, and are given only where an element's atoms differ by 0.05 e or more.", "A Bader charge is not an oxidation state: in a salt it's usually smaller, and in an alloy it also counts how the atoms share the space.", "Our own script averages the atoms' charges, and gives any maximum of the density on a bond between two like atoms of a non-metal or metalloid to those atoms.", "The values leave out spin–orbit coupling.", "The remaining notes are on the crystal's structure and ground state.", "The gap in r²SCAN is typically 20 to 30% too narrow, by our tests."], "values": {"mean_charges_e": {"Rb": 0.92, "Sb": 2.16, "P": 3.91, "S": 4.05, "O": -1.44}, "charges_of_unlike_sites_e": {"O1": -1.4, "O2": -1.49, "O3": -1.42, "O4": -1.49, "O5": -1.42, "O6": -1.42, "O7": -1.52, "O8": -1.42, "O9": -1.41, "O10": -1.4, "O11": -1.37, "O12": -1.48}, "mean_basin_volumes_Å3": {"Rb": 26.5, "Sb": 17.8, "P": 2.7, "S": 3.6, "O": 15.9}}, "structure": {"cell": {"a": 5.193, "b": 7.995, "c": 12.93, "alpha": 82.2, "beta": 87.72, "gamma": 86.86}, "sites": [["Rb", "2i", 0.2247, 0.3336, 0.1461], ["Sb", "2i", 0.2798, 0.2352, 0.4627], ["Sb", "2i", 0.3072, 0.1939, 0.8244], ["P", "2i", 0.2338, 0.5332, 0.6397], ["S", "2i", 0.2086, 0.8882, 0.3444], ["S", "2i", 0.2409, 0.7887, 0.0292], ["O", "2i", 0.0035, 0.6983, 0.0701], ["O", "2i", 0.0126, 0.3503, 0.3633], ["O", "2i", 0.0652, 0.1066, 0.6824], ["O", "2i", 0.2123, 0.4244, 0.7474], ["O", "2i", 0.2298, 0.83, 0.4573], ["O", "2i", 0.2439, 0.954, 0.0646], ["O", "2i", 0.2493, 0.435, 0.5469], ["O", "2i", 0.266, 0.788, 0.9172], ["O", "2i", 0.3191, 0.0556, 0.317], ["O", "2i", 0.3577, 0.7637, 0.2849], ["O", "2i", 0.4685, 0.6783, 0.0795], ["O", "2i", 0.4745, 0.637, 0.6409]], "relaxed_in": "r²SCAN", "starting_structure": "a calculated one from the Materials Project"}, "ground_state": {"method": "r²SCAN", "program": "our DFT code", "energy_above_hull_meV_per_atom": 0, "magnetic_order": "none"}, "run_times": {"this_property": ["Our DFT code, r²SCAN single point with Bader charges (36 atoms, 84 k-points): 42 s on 16 vCPUs (AMD EPYC)."]}}